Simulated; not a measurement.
{"formula": "MgCd2Cl6", "space_group": "C2/m", "property": "band gap", "method": {"name": "HSE06, without phonons or spin–orbit coupling, but for the values that name the coupling", "program": "dft", "known_error": "In our tests on ten ionic halides to which it gave 4 to 6 eV, HSE06 was 1.1 to 2.6 eV narrower than the measured band gap."}, "notes": ["HSE06's band edges were sought on its k-mesh, at points where the ground state's bands lie at or near their edges, and where its own levels pointed to a narrower gap. So a place that symmetry doesn't fix is usually taken from those bands, and is only rough.", "Coordinates of k are in the reciprocal axes of the conventional cell."], "values": {"band_gap_eV": 5.21, "gap_type": "indirect", "valence_top_at": "near k = (1.1, 0.17, −0.38)", "conduction_bottom_at": "Γ", "least_direct_gap_eV": 5.33, "least_direct_gap_at": "Γ", "band_gap_with_spin_orbit_eV": 5.2}, "structure": {"cell": {"a": 15.939, "b": 3.756, "c": 7.306, "beta": 100.19}, "sites": [["Mg", "2a", 0, 0, 0], ["Cd", "4i", 0.3349, 0, 0.6691], ["Cl", "4i", 0.1598, 0, 0.0777], ["Cl", "4i", 0.1669, 0, 0.5822], ["Cl", "4i", 0.502, 0, 0.7679]], "relaxed_in": "r²SCAN+rVV10", "starting_structure": "a calculated one from the Alexandria database"}, "ground_state": {"method": "r²SCAN+rVV10", "program": "dft", "energy_above_hull_meV_per_atom": 7, "band_gap_eV": 4.41, "magnetic_order": "none"}, "notes_on_the_results": {"notes": ["The gap with spin–orbit coupling is HSE06's, less the 0.01 eV that the coupling takes from the gap in r²SCAN on this structure."]}, "run_times": {"this_property": ["HSE06 single point with band energies (9 atoms, 30 k-points, bands at 4 k-points): 51 s on 16 vCPUs (AMD EPYC).", "r²SCAN single point, 2 runs (9 atoms): 6 s (48 k-points) and 21 s (200 k-points) on 4 vCPUs.", "r²SCAN single point with band energies (9 atoms, 48 k-points, bands at 109 k-points): 9 s on 16 vCPUs (AMD EPYC).", "r²SCAN single point with band energies, 2 runs (9 atoms, 48 k-points): 11 s (bands at 15 k-points) and 13 s (bands at 36 k-points) on 4 vCPUs (AMD EPYC).", "r²SCAN+SOC single point with band energies (9 atoms, 48 k-points, with a search for the band edges): 2.5 min on 16 vCPUs (AMD EPYC).", "Together these used 59 vCPU-minutes.", "Of these, the runs added for a study of the band edges with spin–orbit coupling used 45 vCPU-minutes."]}}